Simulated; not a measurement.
{"material": "amorphous Si₇₆Y₂₄ oxide", "family": "silicate glasses and oxynitrides", "design": {"base": "Si", "second": "Y", "second_percent": 24, "third": null, "third_percent": 0, "fourth": null, "fourth_percent": 0, "nitrogen": 0}, "nominal_atomic_percent": {"O": 65.28, "Si": 26.39, "Y": 8.33}, "method": "One cell of this glass, which learned potentials quenched from the melt and DFT then relaxed. One cell's values scatter about the glass's. Springs kept the hot anions from pairing. So fast a quench leaves more disorder than a real glass has, and the composition may really crystallise or unmix. VASP then calculated the cells in r²SCAN+rVV10 at one k-point, without spin. A cell counts as relaxed if no force is over 0.15 eV/Å. A learned potential proposes how the ions follow a strain or a field, and directions in which it slides are pinned. That can leave one cell's modulus a fifth too high. The moduli are Voigt's averages, an upper bound. Neighbours are counted within 1.32 times the cation's usual distance to its three nearest anions, and their means are over the cations. The mean bond length averages each kind of bond's median. The formation energy is from the elements' crystals and molecules, whose runs had their own cutoff and k-meshes, with no correction. The electrons' responses are plain r²SCAN's. The spectrum is of independent electrons on a finer mesh, with the empty bands raised by HSE06's shift. Tauc's line is fitted where α is 30,000 to 200,000 per cm, and no gap is given where it ends well below the cells' lowest transitions. The index is at 633 nm, from ε∞ in a finite field, with that spectrum's dispersion.", "check_against_measurements": {"summary": "Against measurements on dense films and bulk glasses of oxides and oxynitrides, this method's mean error, and its root-mean-square error in a change, were: density 1% low and 5% (45 cases); Young's modulus 18% low and 21% (29 cases); index 1% high and 3% (34 cases); dielectric constant κ 3% low and 37% (76 cases); Tauc gap 13% low and 23% (31 cases, and 1 with no value). Over amorphous materials of all sorts, they were 1% high and 2% for 50 bond lengths, and 1% high and 13% for 53 coordination numbers. No formation energy or thermal conductivity was compared.", "properties": {"density": {"bar": "met", "least_change_taken_as_resolved": "12%"}, "Young's modulus": {"bar": "missed, with an error in a change of 21% (23% among films), against a bar of 11% and 64% for predicting no change", "least_change_taken_as_resolved": "26%"}, "refractive index": {"bar": "missed, with an error in a change of 4.1% among films, against a bar of 3.5% and 19% for predicting no change", "least_change_taken_as_resolved": "7%"}, "dielectric constant κ": {"bar": "missed, with an error in a change of 37% (45% among films), against a bar of 15% and 90% for predicting no change", "least_change_taken_as_resolved": "45%"}, "Tauc gap": {"bar": "missed, with an error in a change of 23%, against a bar of 9% and 39% for predicting no change", "least_change_taken_as_resolved": "26%"}, "mean bond length": {"bar": "missed, with an error in a change of 2.7% among films, against a bar of 2% and 22% for predicting no change", "least_change_taken_as_resolved": "4%"}, "mean coordination number": {"bar": "missed, with an error in a change of 13% (15% among films), against a bar of 10% and 69% for predicting no change", "least_change_taken_as_resolved": "17%"}}}, "atoms_in_the_cell": {"O": 64, "Si": 26, "Y": 8}, "density_g_per_cm3": 2.979, "youngs_modulus_gpa": 68.185, "mean_coordination": 4.618, "mean_bond_length_angstrom": 1.867, "formation_energy_ev_per_atom": -3.177, "static_dielectric_constant": 6.934, "refractive_index": 1.597, "tauc_gap_ev": 6.718, "bulk_modulus_gpa": 52.552, "shear_modulus_gpa": 26.557, "electronic_dielectric_constant": 2.512, "hse06_gap_between_levels_at_gamma_ev": 6.211, "failures": [], "structure_from_the_learned_potential": {"cubic_cell_side_angstrom": 11.231, "positions_angstrom": {"O": [[4.771, 5.326, 11.09], [7.453, 5.172, 6.812], [2.014, 1.003, 7.535], [6.483, 9.791, 4.94], [4.934, 10.999, 3.207], [0.883, 7.858, 5.684], [9.22, 8.885, 9.376], [6.784, 11.162, 10.207], [6.874, 1.119, 4.231], [7.959, 3.076, 5.494], [5.53, 4.186, 5.152], [2.617, 1.574, 0.477], [6.467, 9.087, 0.543], [5.382, 3.191, 1.365], [9.41, 11.086, 10.987], [8.763, 4.164, 8.793], [1.268, 3.557, 7.281], [3.69, 8.536, 2.871], [9.304, 1.918, 3.565], [7.475, 5.456, 4.211], [0.406, 8.015, 9.835], [9.14, 6.761, 7.961], [1.781, 8.658, 1.028], [3.634, 2.8, 3.976], [6.809, 7.643, 9.034], [9.413, 4.101, 0.104], [1.779, 9.482, 7.651], [8.785, 6.491, 10.484], [0.551, 2.56, 10.43], [5.029, 7.493, 5.302], [10.065, 7.268, 4.128], [10.436, 6.276, 1.256], [2.499, 6.454, 10.383], [4.861, 9.298, 9.766], [8.464, 2.016, 10.401], [8.908, 8.535, 1.47], [5.61, 9.259, 7.281], [0.361, 11.008, 1.421], [3.69, 2.922, 6.678], [6.675, 5.48, 1.681], [0.26, 9.44, 3.616], [10.175, 4.749, 6.711], [2.467, 10.853, 2.973], [10.911, 10.843, 7.435], [3.27, 6.355, 1.66], [11.215, 3.126, 4.996], [3.866, 9.759, 5.207], [7.447, 10.462, 2.55], [4.258, 7.207, 8.127], [6.845, 4.072, 10.575], [4.569, 10.99, 0.48], [2.898, 2.803, 9.26], [0.046, 5.447, 10.059], [0.378, 0.775, 3.965], [3.224, 5.191, 5.256], [0.103, 2.788, 2.268], [1.422, 7.171, 3.252], [1.104, 10.94, 9.727], [8.608, 0.404, 8.395], [1.273, 6.552, 7.982], [2.483, 4.108, 0.34], [10.315, 2.178, 7.336], [6.87, 7.869, 2.866], [8.936, 0.595, 5.822]], "Si": [[5.675, 10.177, 10.879], [2.486, 2.558, 7.703], [2.104, 2.768, 10.706], [10.93, 2.234, 3.684], [5.95, 4.503, 0.628], [0.782, 10.804, 2.985], [7.414, 8.988, 1.836], [1.117, 6.584, 9.581], [8.284, 1.674, 4.794], [5.292, 9.018, 5.732], [1.264, 10.912, 8.112], [6.486, 10.87, 3.762], [7.105, 4.455, 5.406], [10.059, 5.619, 11.108], [3.237, 5.525, 0.221], [8.306, 3.616, 10.218], [5.348, 8.261, 8.568], [9.697, 0.699, 7.255], [3.914, 3.731, 5.255], [8.399, 7.521, 9.268], [0.286, 7.889, 4.19], [11.064, 3.403, 6.58], [2.435, 7.693, 2.123], [3.692, 9.984, 3.616], [8.293, 0.418, 9.974], [8.88, 5.189, 7.556]], "Y": [[4.081, 1.8, 2.137], [2.433, 10.598, 0.119], [8.759, 6.506, 2.658], [10.477, 1.789, 0.574], [2.877, 6.942, 6.489], [5.483, 6.278, 3.481], [11.117, 8.35, 7.626], [10.486, 9.171, 0.083]]}}, "structure_relaxed_by_dft": {"cubic_cell_side_angstrom": 11.118, "positions_angstrom": {"O": [[4.9, 5.176, 11.046], [7.241, 4.966, 6.912], [1.903, 1.164, 7.42], [6.391, 9.791, 4.895], [4.73, 10.931, 3.219], [0.914, 7.87, 5.658], [9.338, 8.726, 9.214], [6.677, 0.066, 10.158], [6.692, 1.233, 4.146], [7.942, 3.113, 5.386], [5.5, 4.053, 4.96], [2.307, 1.389, 0.142], [6.294, 9.039, 0.527], [5.288, 2.944, 1.368], [9.25, 10.792, 10.928], [8.803, 4.146, 8.808], [1.214, 3.676, 7.063], [3.752, 8.359, 3.044], [9.136, 1.958, 3.387], [7.375, 5.6, 4.371], [0.785, 8.158, 9.902], [8.96, 6.684, 7.835], [2.106, 8.514, 1.009], [3.457, 2.769, 3.806], [6.743, 7.736, 9.044], [9.403, 4.225, 0.25], [1.853, 9.636, 7.953], [8.643, 6.505, 10.42], [0.538, 2.929, 10.135], [5.058, 7.433, 5.397], [10.043, 6.842, 4.149], [10.405, 6.545, 1.179], [2.588, 6.215, 10.361], [4.688, 9.338, 9.685], [8.712, 1.956, 10.324], [8.689, 8.428, 1.568], [5.631, 9.288, 7.283], [0.37, 10.608, 1.369], [3.637, 2.986, 6.49], [6.682, 5.184, 1.855], [0.006, 9.132, 3.488], [9.965, 4.7, 6.541], [2.278, 10.579, 3.175], [10.776, 10.744, 7.197], [3.397, 6.178, 1.756], [11.079, 3.033, 4.81], [3.8, 9.646, 5.309], [7.231, 10.416, 2.494], [4.19, 7.236, 8.096], [6.915, 3.792, 10.611], [4.345, 10.938, 0.461], [2.938, 2.968, 9.049], [0.022, 5.648, 9.902], [0.117, 0.567, 3.917], [3.33, 5.244, 4.99], [0.265, 2.447, 2.101], [1.492, 7.05, 3.254], [0.711, 0.05, 9.628], [8.518, 0.37, 8.315], [1.391, 6.633, 7.96], [2.674, 3.878, 0.456], [10.202, 2.157, 7.195], [6.645, 7.771, 2.846], [8.74, 0.613, 5.684]], "Si": [[5.55, 10.207, 10.819], [2.435, 2.701, 7.524], [2.084, 2.804, 10.446], [10.779, 2.087, 3.515], [5.988, 4.246, 0.741], [0.644, 10.501, 2.967], [7.196, 8.911, 1.856], [1.268, 6.633, 9.566], [8.148, 1.72, 4.636], [5.282, 8.983, 5.752], [1.091, 11.043, 8.051], [6.3, 10.87, 3.709], [7.013, 4.435, 5.397], [9.983, 5.711, 11.015], [3.374, 5.34, 0.32], [8.426, 3.549, 10.244], [5.285, 8.283, 8.529], [9.519, 0.703, 7.098], [3.867, 3.7, 5.03], [8.328, 7.481, 9.151], [0.273, 7.662, 4.172], [10.896, 3.388, 6.38], [2.572, 7.552, 2.176], [3.594, 9.849, 3.711], [8.246, 0.408, 9.922], [8.74, 5.094, 7.513]], "Y": [[3.703, 1.741, 1.917], [2.45, 10.06, 10.602], [8.588, 6.397, 2.662], [10.855, 1.389, 0.243], [2.921, 6.891, 6.37], [5.326, 6.183, 3.553], [11.095, 8.358, 7.656], [10.335, 8.903, 0.271]]}}, "run_times": ["melt and quench on the learned potential PET-MAD-S 1.6 (with VASP's single points, to correct its pressure), 6 runs (98 atoms): 5,179 to 6,313 s each on 4 vCPUs (AMD EPYC).", "r²SCAN+rVV10 relaxation in VASP, 6 runs (98 atoms): 422 to 1,235 s each on 16 vCPUs (AMD EPYC, Intel Xeon).", "r²SCAN response to a field in VASP, 4 runs (98 atoms): 1,489 to 3,008 s each on 16 vCPUs (AMD EPYC).", "r²SCAN+rVV10 force constants in VASP, 4 runs (98 atoms): 457 to 788 s each on 16 vCPUs (AMD EPYC, Intel Xeon).", "r²SCAN+rVV10 elastic constants in VASP, 6 runs (98 atoms): 714 to 1,422 s each on 16 vCPUs (AMD EPYC, Intel Xeon).", "HSE06 levels in VASP, 4 runs (98 atoms): 164 to 326 s each on 16 vCPUs (AMD EPYC).", "r²SCAN optical spectrum in VASP, 4 runs (98 atoms): 398 to 741 s each on 16 vCPUs (AMD EPYC, Intel Xeon).", "r²SCAN response to a field in VASP (again, by damped steps, as the Born charges had missed their sum rule) (98 atoms): 3,013 s on 16 vCPUs (AMD EPYC)."]}